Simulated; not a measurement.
{"formula": "Na6ZnBr8", "space_group": "Fm-3m", "property": "electric field gradients and quadrupole couplings", "method": {"name": "r²SCAN+rVV10", "program": "dft", "known_error": "In our tests on 74 crystals, 83 quadrupole couplings of various elements lay typically 10% from the measured ones, and within 25% four times in five, though small ones can be far off."}, "notes": ["The gradients are for atoms at rest. Vzz is the tensor's principal value of largest size. A coupling is the size of eQVzz/h, for the isotope's tabulated quadrupole moment Q (Stone, IAEA, INDC(NDS)-0833, 2021). A site's number counts its element's sites in the structure's order.", "The remaining notes are on the crystal's structure and ground state.", "The gap of a halide in r²SCAN+rVV10 is typically 25 to 35% too narrow, by our tests."], "structure": {"cell": {"a": 11.682}, "sites": [["Na", "24d", 0, 0.25, 0.25], ["Zn", "4a", 0, 0, 0], ["Br", "8c", 0.25, 0.25, 0.25], ["Br", "24e", 0.2275, 0, 0]], "relaxed_in": "r²SCAN+rVV10", "starting_structure": "a calculated one, made by putting other elements into a structure from the Materials Project or the Crystallography Open Database and relaxing it with the learned potential PET-OMat"}, "values": {"sites": {"Na": {"Vzz_1e21_V_per_m2": 0.23, "asymmetry": 0.61, "isotope": "23Na", "quadrupole_coupling_size_MHz": 0.577, "highest_NQR_line_MHz": 0.306}, "Zn": {"Vzz_1e21_V_per_m2": 0.0}, "Br1": {"Vzz_1e21_V_per_m2": 0.0}, "Br2": {"Vzz_1e21_V_per_m2": 11.3, "asymmetry": 0.0, "Vzz_axis": "along ⟨100⟩ (towards a neighbouring Zn)", "isotope": "79Br", "quadrupole_coupling_size_MHz": 84.0, "highest_NQR_line_MHz": 42.0}}}, "ground_state": {"method": "r²SCAN+rVV10", "program": "dft", "energy_above_hull_meV_per_atom": 21, "magnetic_order": "none"}, "notes_on_the_results": {"notes": ["By Löwdin's projections, Br2's p orbital along the axis of Vzz holds 1.86 electrons, and the two across it 1.92 each on average. These counts move charge from anions to cations, so they compare only between sites with like neighbours, and to about 0.03 electron. In our tests an imbalance of under 0.2 electron followed the gradient poorly."]}, "run_times": {"this_property": ["r²SCAN+rVV10 single point with electric field gradients (15 atoms, 5×5×5 k-mesh): 20 s on 4 vCPUs (Intel Xeon).", "r²SCAN+rVV10 single point (15 atoms, 5×5×5 k-mesh): 21 s on 4 vCPUs (Intel Xeon).", "Together these used 2.7 vCPU-minutes."]}}